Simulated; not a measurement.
{"material": "amorphous SiO₂/largely crystalline HfO₂ with an oxide layer of 50% Dy and 50% W", "family": "dipole layers between amorphous silica and largely crystalline hafnia", "design": {"dopant": "Dy", "codopant": "W", "share": 50}, "added_cations_1e14_per_cm2": {"Dy": 3.63, "W": 3.63}, "method": "Learned potentials made this structure. NEP89 quenched the two films, and PET-MAD relaxed them, and then, with every mass set to 25 u, melted the middle of the stack at 5000 K, held it at 3200 K for 4.5 ps, cooled it to 1400 K in 9 ps and then to 100 K, and relaxed it. r²SCAN in our DFT code at 500 eV (PAW, Γ point, dipole correction) then relaxed it for up to 12 steps, towards 0.12 eV/Å. Atoms tagged 0 stayed where the potentials put them, and those tagged 2 moved as one body. The undoped stacks' and crystalline oxides' values were calculated beforehand in our DFT code, with the same PAW files. A threshold shift is the vacuum step of a blank, which is the same stack with a layer of HfO₂, less this stack's. The learned potential is poor for open 4f shells, so it melted Y in place of Dy, and only the DFT relaxation tells the two apart. There Dy is trivalent, with its 4f electrons held in the core, so their levels are left out of the gap.", "check_against_measurements": "This method missed its check: for six elements, differences between mean shifts were 0.32 V off, where 0.25 was allowed and predicting no change gives 0.44. That supports a large change's direction, and not its size. The other quantities are unchecked. Measured with Dy alone, in other stacks: about −0.25 V from a 1 nm cap, of which an unknown share reached the interface (Van Elshocht et al., Journal of Vacuum Science and Technology B 27, 209, 2009). No measured shift was compared for W.", "limits": "There is no silicon channel, gate metal or fixed charge, and the layer was put at the interface by hand. The potentials have no explicit long-range electrostatics. PET-MAD's energies favour large dipoles more than r²SCAN's do, so it probably exaggerates differences between layers. The slab's free faces can set its gap. The melt's height is fixed by an assumed volume for each oxide, which the added thickness mostly repeats.", "note": "This is one small glass. Its step scatters from glass to glass by 0.6 to 1.2 V, depending on the layer, so only the mean of many is a prediction. A state's shares are as our DFT code divides it among the atoms, and another division would give other shares.", "caution": "Some of these results are doubtful; see the notes after them.", "zero_of_the_shifts": "The blank only adds HfO₂ to HfO₂, which should shift nothing, yet its vacuum step lies 0.26 ± 0.05 V from that of the stack with no layer, for an unknown cause. So the zero of these shifts is unsure by about that much, and those from the blank were mostly more negative than the measured ones.", "threshold_shift_of_all_cells_V": {"mean": -0.297, "standard_error": 0.073, "cells": 128, "mean_from_the_stack_with_no_layer": -0.032}, "r2SCAN": {"vacuum_step_hafnia_less_silica_eV": -0.8, "slab_gap_eV": 3.373, "highest_filled_state_shares": {"O": 0.96, "Si": 0.0, "Hf": 0.04, "W": 0.0, "Dy": 0.0}, "lowest_empty_state_shares": {"O": 0.39, "Si": 0.0, "Hf": 0.04, "W": 0.55, "Dy": 0.01}, "threshold_shift_V": -0.216, "largest_force_left_eV_per_angstrom": 0.034, "dopants": {"Dy": {"effective_coordination_number": 5.89, "oxygen_bond_angstrom": 2.253, "share_of_its_oxygens_on_Si": 0.27, "share_of_its_oxygens_on_Hf": 0.55}, "W": {"effective_coordination_number": 4.68, "oxygen_bond_angstrom": 1.841, "share_of_its_oxygens_on_Si": 0.11, "share_of_its_oxygens_on_Hf": 0.44}}, "Si_O_Si_bridges": 43, "oxygens_on_one_Si": 9, "O_O_bonds": 0}, "structure_from_the_learned_potentials": {"cell_angstrom": [10.5, 10.5, 30.0], "elements": "O Si O O O Si Si Si Si O O Si O O O O Si O O O O O O Si O Si O O O O O Si O O O O Si O O Si O O Si O Si Si O O O Si Si Si Si O Si Si O Si O O O Si Si O O O O O O O O O O Hf O O O Hf Hf Hf O O O Hf O O O O Hf Hf Hf Hf O Hf Hf O O O O O Hf Hf O O O Hf Hf Hf O O O O O O O Hf O O O O O O O Hf O O Hf Hf Hf O O Hf O O O O Hf O O O O O O Hf O O O O O W Dy O W O O W O O O W Dy O O O O O O Dy Dy O", "tags": "10011101111111000001100011010111011110101011100001010001110100000111000122221112212121111111212211222121222122221112111221121212211122112211221211111111111111111111111111", "positions_angstrom": [[5.177, 9.877, 12.948], [4.524, 10.298, 5.876], [1.972, 4.996, 6.422], [3.161, 0.193, 9.568], [3.64, 1.597, 11.894], [8.485, 3.164, 11.938], [3.104, 3.962, 6.992], [1.078, 7.522, 13.887], [5.827, 9.206, 11.561], [0.974, 8.624, 10.25], [0.404, 6.329, 12.987], [0.816, 9.483, 11.618], [2.412, 5.207, 10.993], [4.375, 8.164, 16.745], [4.598, 0.019, 7.514], [3.506, 0.895, 5.213], [0.924, 6.164, 6.887], [7.426, 4.479, 6.269], [9.435, 8.549, 8.586], [5.44, 2.707, 14.254], [7.225, 10.009, 11.555], [1.912, 10.171, 6.817], [0.801, 6.593, 8.456], [9.848, 1.529, 6.22], [1.518, 8.738, 12.881], [9.702, 5.895, 11.989], [3.828, 8.836, 5.652], [8.935, 1.618, 12.012], [4.62, 3.964, 6.325], [5.825, 5.038, 12.534], [2.255, 2.631, 9.936], [10.495, 7.601, 9.448], [3.237, 8.404, 8.17], [7.725, 3.468, 13.331], [9.682, 4.266, 11.795], [8.212, 6.318, 12.558], [2.664, 1.223, 10.698], [7.57, 10.186, 7.469], [4.173, 5.466, 16.48], [2.565, 8.672, 6.696], [9.731, 9.628, 11.99], [9.697, 3.078, 6.627], [5.887, 9.85, 14.485], [5.992, 7.636, 11.877], [6.735, 6.217, 11.845], [2.15, 1.126, 6.096], [9.974, 0.565, 7.533], [9.91, 5.659, 6.503], [6.497, 2.114, 6.856], [2.659, 4.188, 9.899], [7.138, 0.727, 6.286], [8.663, 0.175, 11.348], [8.919, 4.444, 6.975], [8.658, 4.427, 8.593], [4.135, 9.626, 8.799], [7.313, 4.452, 9.51], [5.168, 9.269, 10.042], [6.256, 4.025, 13.748], [6.092, 4.233, 8.471], [1.372, 0.484, 11.405], [2.488, 2.455, 6.992], [8.942, 10.105, 8.351], [6.124, 3.7, 6.928], [1.508, 7.546, 6.213], [8.492, 1.073, 5.441], [6.994, 5.831, 10.284], [8.835, 0.344, 9.764], [9.802, 6.659, 10.559], [3.309, 4.565, 8.457], [6.03, 0.002, 5.34], [0.724, 1.404, 5.363], [7.496, 3.301, 10.644], [3.564, 2.691, 22.969], [5.314, 3.808, 23.251], [0.067, 5.218, 22.769], [5.307, 5.179, 24.72], [3.546, 1.489, 19.191], [7.009, 5.185, 20.716], [8.642, 2.894, 18.499], [7.067, 1.225, 24.36], [7.065, 10.468, 22.778], [5.402, 6.449, 20.442], [1.813, 10.429, 24.732], [7.085, 0.047, 20.608], [7.061, 7.942, 22.961], [4.63, 2.829, 16.992], [1.824, 9.33, 21.148], [8.837, 9.412, 21.155], [3.585, 5.437, 20.541], [3.597, 0.092, 20.668], [0.001, 5.201, 20.618], [1.882, 2.698, 19.465], [3.552, 5.219, 22.769], [8.918, 8.106, 19.369], [8.818, 3.807, 23.254], [8.811, 5.182, 24.721], [5.535, 1.33, 20.684], [1.711, 1.347, 20.958], [8.819, 10.429, 24.73], [5.314, 10.43, 24.734], [5.312, 9.06, 23.261], [5.209, 2.676, 19.233], [3.561, 10.467, 22.777], [3.442, 9.252, 19.204], [0.066, 2.692, 22.971], [3.558, 6.47, 24.354], [1.815, 3.809, 23.257], [0.061, 0.196, 20.618], [0.066, 10.469, 22.773], [0.06, 7.943, 22.964], [5.318, 2.372, 24.78], [1.807, 7.622, 24.784], [0.812, 0.958, 18.595], [3.341, 6.687, 18.72], [5.321, 9.347, 21.097], [3.566, 1.222, 24.36], [1.876, 2.778, 17.328], [1.806, 5.292, 16.783], [3.515, 4.035, 19.024], [1.817, 2.372, 24.787], [5.312, 7.619, 24.782], [5.191, 3.976, 21.075], [6.476, 6.282, 17.63], [7.059, 6.472, 24.35], [8.803, 1.276, 19.949], [7.057, 5.218, 22.765], [6.229, 1.727, 16.142], [8.812, 9.06, 23.257], [0.066, 1.221, 24.361], [10.48, 3.594, 19.28], [7.4, 3.328, 16.531], [1.815, 7.989, 19.492], [7.068, 2.693, 22.966], [8.808, 7.622, 24.781], [1.907, 6.556, 20.903], [1.814, 4.068, 21.052], [1.81, 9.06, 23.257], [3.56, 7.943, 22.97], [8.884, 4.879, 17.658], [1.673, 0.985, 15.399], [1.811, 5.18, 24.731], [8.816, 2.372, 24.787], [8.802, 4.1, 21.181], [0.06, 6.474, 24.354], [4.792, 0.262, 15.335], [6.446, 8.41, 14.823], [7.216, 0.301, 14.972], [8.506, 6.253, 15.514], [1.629, 7.902, 17.298], [7.401, 5.278, 16.52], [10.372, 6.392, 16.886], [8.858, 7.923, 17.425], [3.074, 7.017, 16.575], [9.747, 2.358, 16.775], [10.484, 7.9, 14.989], [3.11, 3.889, 16.549], [0.116, 6.609, 19.121], [2.433, 7.137, 14.793], [2.884, 3.462, 14.877], [0.502, 1.078, 16.769], [8.505, 8.737, 15.473], [6.62, 1.451, 18.113], [6.29, 5.012, 15.039], [0.104, 9.176, 19.318], [6.972, 3.84, 19.191], [7.154, 9.156, 19.158], [8.489, 6.522, 20.496], [5.244, 8.027, 18.914], [3.5, 1.471, 13.986], [9.936, 10.236, 16.439]]}, "structure_after_r2SCAN": {"cell_angstrom": [10.5, 10.5, 30.0], "elements": "O Si O O O Si Si Si Si O O Si O O O O Si O O O O O O Si O Si O O O O O Si O O O O Si O O Si O O Si O Si Si O O O Si Si Si Si O Si Si O Si O O O Si Si O O O O O O O O O O Hf O O O Hf Hf Hf O O O Hf O O O O Hf Hf Hf Hf O Hf Hf O O O O O Hf Hf O O O Hf Hf Hf O O O O O O O Hf O O O O O O O Hf O O Hf Hf Hf O O Hf O O O O Hf O O O O O O Hf O O O O O W Dy O W O O W O O O W Dy O O O O O O Dy Dy O", "tags": "10011101111111000001100011010111011110101011100001010001110100000111000122221112212121111111212211222121222122221112111221121212211122112211221211111111111111111111111111", "positions_angstrom": [[4.973, 9.916, 12.775], [4.524, 10.298, 5.876], [1.972, 4.996, 6.422], [3.132, 0.168, 9.553], [3.544, 1.724, 11.756], [8.376, 3.186, 11.944], [3.104, 3.962, 6.992], [0.956, 7.56, 13.741], [5.767, 9.233, 11.507], [0.93, 8.621, 10.238], [0.36, 6.344, 12.834], [0.749, 9.53, 11.564], [2.407, 5.119, 11.015], [4.094, 8.292, 16.541], [4.598, 0.019, 7.514], [3.506, 0.895, 5.213], [0.924, 6.164, 6.887], [7.426, 4.479, 6.269], [9.435, 8.549, 8.586], [5.211, 2.779, 14.05], [7.167, 10.032, 11.6], [1.912, 10.171, 6.817], [0.801, 6.593, 8.456], [9.848, 1.529, 6.22], [1.461, 8.807, 12.816], [9.619, 5.893, 11.915], [3.828, 8.836, 5.652], [8.84, 1.642, 12.028], [4.62, 3.964, 6.325], [5.73, 5.056, 12.308], [2.13, 2.62, 9.786], [10.474, 7.589, 9.432], [3.237, 8.404, 8.17], [7.561, 3.523, 13.297], [9.591, 4.262, 11.796], [8.138, 6.349, 12.477], [2.578, 1.254, 10.596], [7.57, 10.186, 7.469], [3.92, 5.542, 16.333], [2.565, 8.672, 6.696], [9.67, 9.661, 11.965], [9.697, 3.078, 6.627], [5.604, 9.919, 14.336], [5.942, 7.667, 11.804], [6.678, 6.255, 11.731], [2.15, 1.126, 6.096], [9.974, 0.565, 7.533], [9.91, 5.659, 6.503], [6.497, 2.114, 6.856], [2.624, 4.151, 9.872], [7.138, 0.727, 6.286], [8.592, 0.205, 11.344], [8.919, 4.444, 6.975], [8.658, 4.427, 8.593], [4.135, 9.626, 8.799], [7.307, 4.475, 9.489], [5.21, 9.289, 9.966], [6.05, 4.085, 13.581], [6.092, 4.233, 8.471], [1.287, 0.528, 11.314], [2.488, 2.455, 6.992], [8.942, 10.105, 8.351], [6.124, 3.7, 6.928], [1.508, 7.546, 6.213], [8.492, 1.073, 5.441], [7.009, 5.898, 10.18], [8.779, 0.348, 9.759], [9.728, 6.627, 10.477], [3.309, 4.565, 8.457], [6.03, 0.002, 5.34], [0.724, 1.404, 5.363], [7.428, 3.325, 10.625], [3.166, 2.778, 22.618], [4.916, 3.894, 22.899], [-0.331, 5.305, 22.417], [4.909, 5.265, 24.368], [3.171, 1.594, 18.886], [6.619, 5.311, 20.371], [8.264, 3.012, 18.221], [6.668, 1.312, 24.008], [6.666, 10.555, 22.426], [4.996, 6.545, 20.196], [1.415, 10.515, 24.38], [6.73, 0.177, 20.243], [6.663, 8.029, 22.609], [4.31, 2.864, 16.734], [1.428, 9.426, 20.812], [8.444, 9.501, 20.802], [3.187, 5.523, 20.227], [3.214, 0.191, 20.334], [-0.388, 5.293, 20.277], [1.498, 2.78, 19.144], [3.154, 5.305, 22.417], [8.54, 8.212, 19.018], [8.419, 3.893, 22.902], [8.412, 5.268, 24.369], [5.145, 1.414, 20.379], [1.317, 1.442, 20.636], [8.421, 10.516, 24.378], [4.916, 10.516, 24.382], [4.913, 9.146, 22.909], [4.84, 2.775, 18.948], [3.163, 10.554, 22.425], [3.054, 9.349, 18.891], [-0.332, 2.778, 22.62], [3.159, 6.556, 24.002], [1.416, 3.896, 22.905], [-0.321, 0.285, 20.288], [-0.332, 10.556, 22.421], [-0.338, 8.03, 22.612], [4.92, 2.458, 24.428], [1.408, 7.709, 24.432], [0.454, 1.032, 18.262], [3.003, 6.778, 18.462], [4.948, 9.431, 20.732], [3.167, 1.309, 24.008], [1.529, 2.848, 17.01], [1.506, 5.374, 16.535], [3.125, 4.13, 18.672], [1.419, 2.458, 24.436], [4.914, 7.706, 24.43], [4.793, 4.055, 20.724], [6.21, 6.47, 17.456], [6.661, 6.559, 23.998], [8.45, 1.386, 19.665], [6.659, 5.304, 22.413], [5.956, 1.816, 15.923], [8.414, 9.146, 22.905], [-0.332, 1.307, 24.009], [10.127, 3.696, 18.954], [7.05, 3.459, 16.302], [1.428, 8.094, 19.185], [6.67, 2.779, 22.615], [8.409, 7.708, 24.429], [1.512, 6.648, 20.589], [1.441, 4.158, 20.715], [1.412, 9.146, 22.906], [3.161, 8.029, 22.618], [8.54, 4.997, 17.413], [1.314, 1.159, 15.049], [1.413, 5.266, 24.379], [8.417, 2.459, 24.435], [8.404, 4.185, 20.809], [-0.338, 6.56, 24.002], [4.498, 0.35, 15.139], [6.154, 8.478, 14.678], [6.932, 0.374, 14.774], [8.186, 6.351, 15.273], [1.326, 7.985, 17.016], [7.062, 5.43, 16.303], [10.073, 6.471, 16.597], [8.59, 8.065, 17.082], [2.836, 7.095, 16.418], [9.369, 2.451, 16.49], [10.271, 7.909, 14.748], [2.805, 3.994, 16.343], [-0.255, 6.714, 18.806], [2.287, 7.154, 14.614], [2.654, 3.621, 14.645], [0.158, 1.206, 16.439], [8.273, 8.813, 15.127], [6.345, 1.546, 17.901], [5.961, 5.135, 14.818], [-0.273, 9.273, 18.982], [6.569, 3.97, 18.854], [6.8, 9.284, 18.801], [8.103, 6.62, 20.145], [4.903, 8.156, 18.716], [3.22, 1.614, 13.832], [9.637, 10.345, 16.062]]}, "notes_on_the_results": {"known_limit": "Where our DFT code holds a lanthanide's 4f shell in the core, it uses pslibrary's PAW files with an added f projector. That projector was set by agreement with VASP, so a repeat in VASP isn't wholly independent. "}, "run_times": ["melt and quench of 2 cells with the learned potential PET-MAD, 64 runs (170 atoms): 2,054 to 5,430 s each on 4 vCPUs (AMD EPYC, Intel Xeon).", "r²SCAN relaxation in our DFT code, 128 runs (170 atoms): 115 to 960 s each on 16 vCPUs (AMD EPYC, Intel Xeon).", "HSE06 single point in our DFT code, 4 runs (170 atoms): 704 to 1,156 s each on 16 vCPUs (AMD EPYC, Intel Xeon)."]}